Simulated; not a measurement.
{"material": "amorphous SiO₂/largely crystalline HfO₂ with an oxide layer of 50% Ga and 50% Lu", "family": "dipole layers between amorphous silica and largely crystalline hafnia", "design": {"dopant": "Ga", "codopant": "Lu", "share": 50}, "added_cations_1e14_per_cm2": {"Ga": 3.63, "Lu": 3.63}, "method": "Learned potentials made this structure. NEP89 quenched the two films, and PET-MAD relaxed them, and then, with every mass set to 25 u, melted the middle of the stack at 5000 K, held it at 3200 K for 4.5 ps, cooled it to 1400 K in 9 ps and then to 100 K, and relaxed it. r²SCAN at 500 eV (PAW, Γ point, dipole correction) then relaxed it for up to 12 steps, towards 0.12 eV/Å. Atoms tagged 0 stayed where the potentials put them, and those tagged 2 moved as one body. The undoped stacks' and crystalline oxides' values were calculated beforehand in the DFT code, with the same PAW files. A threshold shift is the vacuum step of a blank, which is the same stack with a layer of HfO₂, less this stack's.", "check_against_measurements": "This method missed its check: for six elements, differences between mean shifts were 0.32 V off, where 0.25 was allowed and predicting no change gives 0.44. That supports a large change's direction, and not its size. The other quantities are unchecked. No measured shift was compared for Ga. No measured shift was compared for Lu.", "limits": "There is no silicon channel, gate metal or fixed charge, and the layer was put at the interface by hand. The potentials have no explicit long-range electrostatics. PET-MAD's energies favour large dipoles more than r²SCAN's do, so it probably exaggerates differences between layers. The slab's free faces can set its gap. The melt's height is fixed by an assumed volume for each oxide, which the added thickness mostly repeats.", "note": "This is one small glass. Its step scatters from glass to glass by 0.6 to 1.2 V, depending on the layer, so only the mean of many is a prediction. A state's shares are as the DFT code divides it among the atoms, and another division would give other shares.", "zero_of_the_shifts": "The blank only adds HfO₂ to HfO₂, which should shift nothing, yet its vacuum step lies 0.26 ± 0.05 V from that of the stack with no layer, for an unknown cause. So the zero of these shifts is unsure by about that much, and those from the blank were mostly more negative than the measured ones.", "threshold_shift_of_all_cells_V": {"mean": 0.022, "standard_error": 0.071, "cells": 127, "mean_from_the_stack_with_no_layer": 0.288}, "r2SCAN": {"vacuum_step_hafnia_less_silica_eV": -0.227, "slab_gap_eV": 3.211, "highest_filled_state_shares": {"Si": 0.0, "O": 0.96, "Hf": 0.04, "Lu": 0.0, "Ga": 0.0}, "lowest_empty_state_shares": {"Si": 0.04, "O": 0.55, "Hf": 0.04, "Lu": 0.05, "Ga": 0.32}, "threshold_shift_V": -1.3, "largest_force_left_eV_per_angstrom": 0.077, "dopants": {"Ga": {"effective_coordination_number": 3.64, "oxygen_bond_angstrom": 1.858, "share_of_its_oxygens_on_Si": 0.38, "share_of_its_oxygens_on_Hf": 0.54}, "Lu": {"effective_coordination_number": 5.41, "oxygen_bond_angstrom": 2.231, "share_of_its_oxygens_on_Si": 0.21, "share_of_its_oxygens_on_Hf": 0.79}}, "Si_O_Si_bridges": 43, "oxygens_on_one_Si": 10, "O_O_bonds": 0}, "structure_from_the_learned_potentials": {"cell_angstrom": [10.5, 10.5, 29.0], "elements": "Si Si O O Si O Si O Si Si O O O O O O Si O O Si O O Si O O O O O Si O O O O Si O O Si Si O O Si O Si Si O O Si Si O O O O O O Si O O O O O O O Si O O Si O Si Si O O Si O O O Hf Hf O Hf Hf O Hf Hf O O O O O O Hf O O O O O O O O O Hf Hf O O O Hf Hf O O O Hf O O O O Hf O Hf O O Hf Hf O Hf Hf Hf Hf O O O O O Hf O Hf O O O O O Hf O O O Hf O O O Lu Lu O O O Ga Lu O Lu Ga O Ga O O Ga O O", "tags": "10101111000111100010000110110000000110011110001110101001110001100001000111221222111212212211122122212112111212222121112212112121112222112121112211111111111111111111", "positions_angstrom": [[9.637, 1.673, 12.411], [3.743, 7.962, 6.384], [0.213, 5.133, 12.327], [6.683, 7.696, 8.279], [9.712, 5.082, 11.028], [1.306, 7.874, 9.695], [6.665, 1.615, 13.426], [2.716, 5.612, 9.458], [7.82, 4.75, 7.437], [2.595, 2.684, 7.713], [5.491, 1.182, 6.55], [1.57, 7.039, 14.977], [1.419, 4.227, 14.617], [9.172, 3.282, 18.841], [8.049, 1.85, 12.571], [7.615, 5.301, 8.955], [2.109, 6.927, 8.693], [10.08, 1.79, 8.549], [5.971, 9.82, 10.681], [6.416, 6.373, 9.163], [4.412, 10.348, 8.512], [3.906, 3.559, 8.032], [4.159, 0.345, 6.976], [9.978, 0.185, 12.934], [5.522, 8.164, 12.923], [9.396, 4.462, 7.273], [3.197, 3.103, 12.69], [4.35, 1.375, 10.81], [6.806, 7.455, 6.667], [1.114, 6.364, 7.561], [6.284, 1.548, 9.046], [2.072, 2.208, 9.149], [2.573, 7.153, 5.531], [4.028, 4.717, 9.153], [5.128, 5.672, 8.5], [0.009, 1.739, 11.048], [10.184, 7.944, 9.742], [6.64, 1.864, 7.481], [7.368, 5.939, 6.411], [10.459, 4.03, 9.982], [0.735, 8.338, 14.564], [7.94, 9.07, 12.441], [9.532, 9.244, 12.303], [9.496, 8.738, 6.739], [3.752, 9.564, 6.084], [1.523, 3.654, 7.04], [4.383, 2.772, 11.63], [0.467, 2.497, 9.681], [4.576, 4.027, 10.575], [0.493, 5.216, 5.344], [6.233, 6.584, 10.743], [6.892, 3.44, 7.204], [10.365, 2.76, 13.391], [9.544, 8.254, 8.3], [1.056, 6.641, 5.969], [9.647, 6.551, 10.354], [9.855, 9.171, 10.732], [1.431, 9.829, 14.783], [3.296, 7.754, 7.948], [2.926, 1.389, 6.822], [8.011, 1.134, 7.084], [10.455, 8.198, 13.134], [0.031, 4.411, 13.755], [10.473, 7.84, 5.786], [5.292, 7.533, 6.051], [9.605, 1.288, 7.055], [10.063, 10.273, 6.674], [5.265, 0.477, 9.771], [0.107, 3.94, 6.336], [7.954, 8.522, 6.197], [10.096, 2.412, 5.947], [6.319, 9.339, 12.232], [0.939, 2.442, 20.017], [7.713, 7.414, 14.962], [2.035, 4.157, 21.839], [8.754, 0.656, 23.221], [0.442, 10.275, 16.581], [4.753, 7.662, 21.646], [3.508, 0.658, 23.231], [6.168, 2.408, 22.121], [1.092, 8.576, 17.776], [8.514, 5.844, 16.295], [7.028, 3.719, 18.808], [10.005, 4.16, 21.635], [9.341, 5.0, 14.629], [10.004, 0.659, 21.639], [4.804, 2.412, 23.597], [5.558, 5.259, 13.506], [4.753, 0.662, 21.643], [0.921, 5.908, 22.121], [7.921, 3.972, 16.831], [6.038, 0.174, 13.136], [0.606, 6.018, 19.886], [10.002, 7.66, 21.636], [2.034, 7.66, 21.841], [0.44, 1.862, 15.948], [10.052, 2.411, 23.595], [7.612, 9.409, 23.645], [7.611, 5.904, 23.65], [1.833, 5.503, 16.287], [6.168, 9.408, 22.123], [8.733, 7.06, 17.984], [8.934, 0.258, 15.9], [2.361, 2.409, 23.656], [10.35, 7.859, 19.283], [4.894, 0.582, 19.527], [10.194, 0.799, 18.288], [2.362, 9.409, 23.655], [3.397, 9.758, 19.396], [3.506, 7.658, 23.233], [7.283, 0.658, 21.829], [4.754, 4.166, 21.645], [2.033, 0.658, 21.843], [0.79, 9.474, 20.098], [0.921, 2.408, 22.124], [8.701, 9.027, 19.449], [6.996, 8.068, 18.608], [4.999, 7.686, 18.56], [10.053, 9.405, 23.595], [8.757, 7.655, 23.222], [4.87, 5.754, 17.784], [7.61, 2.406, 23.644], [1.721, 0.658, 19.363], [3.278, 8.548, 17.697], [0.92, 9.408, 22.124], [9.184, 2.26, 16.939], [7.284, 4.158, 21.831], [6.97, 9.293, 16.951], [3.385, 1.87, 19.406], [10.066, 8.446, 15.737], [7.28, 7.656, 21.837], [3.506, 4.158, 23.232], [10.052, 5.906, 23.592], [8.756, 4.156, 23.22], [6.475, 5.591, 19.326], [6.412, 2.192, 20.003], [4.803, 5.909, 23.607], [2.904, 6.52, 17.727], [2.36, 5.909, 23.652], [0.484, 4.196, 19.069], [2.216, 0.469, 17.375], [5.226, 3.745, 17.879], [4.805, 9.411, 23.601], [6.166, 5.906, 22.128], [2.039, 3.938, 17.77], [6.407, 6.283, 16.703], [3.936, 5.249, 15.689], [3.562, 2.434, 17.323], [8.479, 0.586, 19.793], [10.459, 5.237, 17.145], [8.258, 4.663, 11.648], [5.677, 2.74, 12.705], [6.556, 0.642, 16.573], [1.827, 1.992, 14.329], [3.668, 2.516, 15.175], [5.447, 7.214, 14.8], [4.286, 4.022, 14.25], [6.376, 9.667, 19.884], [8.297, 8.99, 15.638], [4.187, 8.432, 16.004], [6.765, 1.731, 15.043], [6.62, 5.368, 12.016], [5.003, 0.763, 17.49], [7.59, 1.477, 17.881]]}, "structure_after_r2SCAN": {"cell_angstrom": [10.5, 10.5, 29.0], "elements": "Si Si O O Si O Si O Si Si O O O O O O Si O O Si O O Si O O O O O Si O O O O Si O O Si Si O O Si O Si Si O O Si Si O O O O O O Si O O O O O O O Si O O Si O Si Si O O Si O O O Hf Hf O Hf Hf O Hf Hf O O O O O O Hf O O O O O O O O O Hf Hf O O O Hf Hf O O O Hf O O O O Hf O Hf O O Hf Hf O Hf Hf Hf Hf O O O O O Hf O Hf O O O O O Hf O O O Hf O O O Lu Lu O O O Ga Lu O Lu Ga O Ga O O Ga O O", "tags": "10101111000111100010000110110000000110011110001110101001110001100001000111221222111212212211122122212112111212222121112212112121112222112121112211111111111111111111", "positions_angstrom": [[9.776, 1.762, 12.391], [3.743, 7.962, 6.384], [0.407, 5.178, 12.203], [6.683, 7.696, 8.279], [9.828, 5.132, 10.979], [1.343, 7.911, 9.677], [6.827, 1.733, 13.304], [2.715, 5.611, 9.454], [7.82, 4.75, 7.437], [2.595, 2.684, 7.713], [5.491, 1.182, 6.55], [1.83, 7.228, 14.789], [1.674, 4.363, 14.493], [9.46, 3.499, 18.714], [8.197, 1.991, 12.446], [7.615, 5.301, 8.955], [2.109, 6.927, 8.693], [10.08, 1.79, 8.549], [6.045, 9.83, 10.616], [6.416, 6.373, 9.163], [4.412, 10.348, 8.512], [3.906, 3.559, 8.032], [4.159, 0.345, 6.976], [10.034, 0.261, 12.91], [5.638, 8.254, 12.848], [9.396, 4.462, 7.273], [3.298, 3.139, 12.605], [4.371, 1.36, 10.796], [6.806, 7.455, 6.667], [1.114, 6.364, 7.561], [6.284, 1.548, 9.046], [2.072, 2.208, 9.149], [2.573, 7.153, 5.531], [4.028, 4.717, 9.153], [5.128, 5.672, 8.5], [0.138, 1.775, 11.029], [10.225, 8.003, 9.73], [6.64, 1.864, 7.481], [7.368, 5.939, 6.411], [10.489, 4.062, 9.9], [0.972, 8.512, 14.385], [8.06, 9.102, 12.336], [9.644, 9.337, 12.225], [9.496, 8.738, 6.739], [3.752, 9.564, 6.084], [1.523, 3.654, 7.04], [4.474, 2.782, 11.565], [0.491, 2.523, 9.651], [4.624, 4.029, 10.517], [0.493, 5.216, 5.344], [6.276, 6.59, 10.738], [6.892, 3.44, 7.204], [10.557, 2.841, 13.331], [9.544, 8.254, 8.3], [1.056, 6.641, 5.969], [9.694, 6.612, 10.34], [9.938, 9.291, 10.645], [1.641, 10.028, 14.575], [3.296, 7.754, 7.948], [2.926, 1.389, 6.822], [8.011, 1.134, 7.084], [10.649, 8.314, 12.985], [0.274, 4.49, 13.658], [10.473, 7.84, 5.786], [5.292, 7.533, 6.051], [9.605, 1.288, 7.055], [10.063, 10.273, 6.674], [5.28, 0.471, 9.759], [0.107, 3.94, 6.336], [7.954, 8.522, 6.197], [10.096, 2.412, 5.947], [6.451, 9.412, 12.166], [1.285, 2.668, 19.802], [7.952, 7.55, 14.82], [2.415, 4.394, 21.615], [9.134, 0.893, 22.997], [0.663, 10.458, 16.422], [5.133, 7.899, 21.421], [3.888, 0.896, 23.006], [6.548, 2.645, 21.896], [1.361, 8.792, 17.564], [8.767, 6.025, 16.151], [7.337, 4.004, 18.713], [10.385, 4.398, 21.41], [9.587, 5.101, 14.519], [10.384, 0.896, 21.414], [5.184, 2.649, 23.373], [5.717, 5.324, 13.441], [5.133, 0.899, 21.418], [1.301, 6.146, 21.896], [8.17, 4.18, 16.734], [6.223, 0.277, 13.033], [0.966, 6.247, 19.688], [10.382, 7.897, 21.411], [2.414, 7.898, 21.616], [0.647, 2.029, 15.79], [10.432, 2.648, 23.37], [7.992, 9.646, 23.42], [7.991, 6.141, 23.425], [2.074, 5.702, 16.13], [6.548, 9.646, 21.898], [9.014, 7.243, 17.812], [9.137, 0.407, 15.782], [2.741, 2.646, 23.432], [10.672, 8.073, 19.111], [5.227, 0.804, 19.319], [10.495, 1.017, 18.117], [2.742, 9.646, 23.431], [3.714, 10.002, 19.18], [3.886, 7.896, 23.008], [7.663, 0.895, 21.605], [5.134, 4.403, 21.421], [2.413, 0.896, 21.618], [1.138, 9.687, 19.877], [1.301, 2.645, 21.9], [9.027, 9.226, 19.247], [7.283, 8.215, 18.524], [5.266, 7.926, 18.373], [10.433, 9.642, 23.371], [9.137, 7.892, 22.997], [5.105, 5.989, 17.691], [7.99, 2.643, 23.419], [2.038, 0.879, 19.136], [3.554, 8.786, 17.5], [1.3, 9.645, 21.899], [9.452, 2.486, 16.819], [7.664, 4.396, 21.606], [7.227, 9.426, 16.829], [3.71, 2.084, 19.212], [10.316, 8.621, 15.566], [7.66, 7.894, 21.613], [3.886, 4.395, 23.007], [10.432, 6.143, 23.368], [9.136, 4.393, 22.995], [6.795, 5.917, 19.236], [6.739, 2.419, 19.803], [5.183, 6.146, 23.382], [3.155, 6.758, 17.542], [2.74, 6.146, 23.427], [0.782, 4.417, 18.919], [2.494, 0.671, 17.135], [5.527, 4.007, 17.812], [5.185, 9.648, 23.377], [6.546, 6.143, 21.904], [2.328, 4.148, 17.599], [6.644, 6.422, 16.576], [4.156, 5.391, 15.579], [3.908, 2.696, 17.173], [8.796, 0.784, 19.597], [10.722, 5.434, 16.99], [8.402, 4.706, 11.632], [5.818, 2.81, 12.543], [6.895, 0.786, 16.417], [2.08, 2.007, 14.224], [3.911, 2.625, 15.036], [5.661, 7.301, 14.708], [4.426, 4.154, 14.152], [6.709, 9.891, 19.69], [8.536, 9.116, 15.526], [4.45, 8.623, 15.813], [6.978, 1.899, 14.898], [6.77, 5.387, 11.971], [5.321, 0.989, 17.298], [7.89, 1.666, 17.725]]}, "run_times": ["melt and quench of 2 cells with the learned potential PET-MAD, 64 runs (164 atoms): 2,019 to 6,539 s each on 4 vCPUs (AMD EPYC, Intel Xeon).", "r²SCAN relaxation, 128 runs (164 atoms): 152 to 1,283 s each on 16 vCPUs (AMD EPYC, Intel Xeon).", "HSE06 single point, 3 runs (164 atoms): 629 to 732 s each on 16 vCPUs (AMD EPYC)."]}